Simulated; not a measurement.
{"formula": "MgIn2Ga4", "space_group": "Cmmm", "property": "orbital make-up of the electronic states", "method": {"name": "r²SCAN, with Löwdin's projections of the states", "program": "our DFT code", "known_error": "In our tests on 61 crystals, our DFT code and VASP agreed within 0.05 eV on a centre and 1 point on a share nine times in ten, but another choice of orbitals often changes a share by 10 to 60% of itself, and typically moves a centre by 0.1 eV, or by 0.3 for an early metal's d and 0.7 for a metal's p."}, "notes": ["Our DFT code projects the states on free atoms' orbitals, made orthogonal by Löwdin's method, and our own script averages over energy, so counts and shares are approximate.", "A shell's centre is the mean energy of the middle 80% of its filled states, over all its element's atoms, and its marks are the means around their 10% and 90% points. Its count includes its share of the bonds, so a formally empty shell has one too.", "Energies are from the Fermi level, and states are counted down to −17 eV. A shell may have gaps between its marks, so its centre is a mean and needn't be a level. Weight in a distant band can pull a mark far out, and the centre too.", "Densities of states are of both spins, and are converged to about 5%, except beside narrow peaks and in dips. Those at the Fermi level are averaged over about 0.1 eV, so beside a steep edge they take in its tail.", "The rest of the states lies in shells that aren't named, such as most elements' outer s, or in no orbital, as between the atoms. Most metals' empty p shells aren't projected on, so their neighbours' counts and shares take in part of that weight.", "These states are calculated without spin–orbit coupling, which would split In 5p."], "values": {"filled_shells": {"In 5s": {"electrons_per_atom": 1.2, "centre_eV": -4.75, "lower_mark_eV": -8.7, "upper_mark_eV": -1.2}, "In 5p": {"electrons_per_atom": 1.7, "centre_eV": -3.61, "lower_mark_eV": -8.5, "upper_mark_eV": -0.6}, "Ga 4s": {"electrons_per_atom": 1.3, "centre_eV": -5.55, "lower_mark_eV": -9.8, "upper_mark_eV": -1.3}, "Ga 4p": {"electrons_per_atom": 2.1, "centre_eV": -3.83, "lower_mark_eV": -8.5, "upper_mark_eV": -0.6}}, "states_at_the_fermi_level_per_eV_per_atom": 0.36, "mean_states_per_eV_per_atom_in_ranges_from_the_fermi_level": {"−1.5 to 0 eV": 0.38, "−0.3 to 0 eV": 0.36, "0 to 0.3 eV": 0.37, "0 to 1.5 eV": 0.39}, "shares_at_the_fermi_level_percent": {"Ga 4p": 46, "In 5p": 22, "Ga 4s": 17, "In 5s": 8, "the rest": 7}, "states_at_the_fermi_level_per_eV_per_atom_of_its_element": {"In 5s": 0.098, "In 5p": 0.27, "Ga 4s": 0.11, "Ga 4p": 0.29}}, "structure": {"cell": {"a": 3.932, "b": 23.292, "c": 3.134}, "sites": [["Mg", "2a", 0, 0, 0], ["In", "4j", 0, 0.3018, 0.5], ["Ga", "4i", 0, 0.1235, 0], ["Ga", "4j", 0, 0.4349, 0.5]], "relaxed_in": "r²SCAN", "starting_structure": "a calculated one from the Alexandria database"}, "ground_state": {"method": "r²SCAN", "program": "our DFT code", "energy_above_hull_meV_per_atom": 86, "magnetic_order": "none"}, "notes_on_the_results": {"notes": ["Within 1.5 eV of the Fermi level the density of states, per eV and atom and averaged over about 0.1 eV, is highest (0.43) at +1.15 eV. Within 1.5 eV of the Fermi level it is lowest (0.34) at the lower end of that range."]}, "run_times": {"this_property": ["Our DFT code, r²SCAN single point with density of states (7 atoms, 891 k-points, 6,069-point k-mesh for the density of states): 30 s on 16 vCPUs (AMD EPYC)."]}}